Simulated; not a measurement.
{"series": "adsorption of a growth species, as the crystal changes (reaction: P₂(g) → P₂*; face: (001)-2×1; cover: none)", "what_changes": "the crystal", "about": "These values are gathered from the members' own records, and the series may have further members that aren't given here. A pair of members is compared in the methods that have both. The methods disagree on it if two put it in opposite orders, each by more than any stated margin, and it's otherwise too close to tell if one is within that margin. Signs are counted likewise. A percentage is null where the mean size is within the margin. Agreement between methods doesn't show that they're right.", "quantities": [{"quantity": "the adsorption energy, in eV", "methods_and_checks": ["Plane-wave PAW DFT on slabs in the DFT code, with no zero-point terms. A learned potential proposed the structures, r²SCAN+rVV10 converged them, and any other method is a single point on those. This sort of step hasn't been checked against measurements. Where 17 of our saddles' energies from the gas were set against experiments, mostly for small molecules on silicon and metals, r²SCAN+rVV10 was off by 0.38 eV on average (70% of their mean size), and too low in 16. On the same structures the error was 0.30 eV (55%) in rev-vdW-DF2, 0.28 eV (51%) in RPBE. RPBE has no dispersion term, so can put a state that dispersion binds, as it does a large adsorbed molecule, far too high. The methods' agreement is therefore also counted without it."], "members": [{"member": "Ge", "r²SCAN+rVV10": -2.56, "HSE06-D3(BJ)": -2.56, "rev-vdW-DF2": -2.0, "RPBE": -1.42}, {"member": "Si", "r²SCAN+rVV10": -3.84, "HSE06-D3(BJ)": -3.89, "rev-vdW-DF2": -3.37, "RPBE": -2.85}], "agreement": {"margin": 0.03, "all methods but RPBE": {"on_each_member's_sign": {"agree": 2, "disagree": 0}, "on_each_pair's_order": {"agree": 1, "disagree": 0}}, "all methods": {"on_each_member's_sign": {"agree": 2, "disagree": 0}, "on_each_pair's_order": {"agree": 1, "disagree": 0}}, "HSE06-D3(BJ) against r²SCAN+rVV10": {"on_each_member's_sign": {"agree": 2, "disagree": 0}, "on_each_pair's_order": {"agree": 1, "disagree": 0}, "mean_difference": -0.025, "mean_absolute_difference_as_percent_of_the_mean_size": 0.8, "mean_absolute_difference_in_changes_between_members_as_percent_of_their_mean_size": 3.9}, "rev-vdW-DF2 against r²SCAN+rVV10": {"on_each_member's_sign": {"agree": 2, "disagree": 0}, "on_each_pair's_order": {"agree": 1, "disagree": 0}, "mean_difference": 0.515, "mean_absolute_difference_as_percent_of_the_mean_size": 16.1, "mean_absolute_difference_in_changes_between_members_as_percent_of_their_mean_size": 7.0}, "RPBE against r²SCAN+rVV10": {"on_each_member's_sign": {"agree": 2, "disagree": 0}, "on_each_pair's_order": {"agree": 1, "disagree": 0}, "mean_difference": 1.06, "mean_absolute_difference_as_percent_of_the_mean_size": 33.3, "mean_absolute_difference_in_changes_between_members_as_percent_of_their_mean_size": 11.7}}}]}